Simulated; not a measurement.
{"formula": "Ba4Fe3Se10", "space_group": "P2_1/c", "property": "magnetic ordering temperature, exchange couplings and magnons", "method": {"name": "r²SCAN linear response, with a classical Monte Carlo", "program": "The DFT code and UppASD 6.0.2"}, "notes": ["The spins are turned slightly, with all the electrons free to relax, and the energy is mapped on E = −Σ J e·e over pairs of unit vectors, so a positive J favours parallel spins.", "The Curie–Weiss temperature is much rougher than an ordering temperature, and can have the wrong sign where couplings compete.", "A coupling's neighbours are the number of such pairs that an atom of its first site has, on average.", "With the same couplings, quantum spins S would have mean-field and Curie–Weiss temperatures (S + 1)/S times as large as these classical ones.", "An element's sites are numbered as they come in the structure.", "The remaining notes are on the crystal's structure and ground state.", "r²SCAN's large moments can open a gap in a chalcogenide or pnictide of Fe, Co or Ni that is really a metal, as FeSe is, though a real gap may also be over twice as wide.", "r²SCAN+rVV10 can choose the wrong magnetic order, or give one to a crystal that really has none."], "caution": "Some of these results are doubtful; see the notes after them.", "values": {"neel_temperature_K": 77, "mean_field_temperature_K": 367, "curie_weiss_temperature_K": 149, "model_keeps_the_order": true, "magnon_bandwidth_meV": 80, "mean_spins_with_what_they_induce_μB": {"Fe1": 4.32, "Fe2": 4.71}, "chief_couplings": [{"pair": "Fe1–Fe2", "distance_Å": 2.64, "neighbours": 2, "spins": "parallel", "J_meV": 53.2}, {"pair": "Fe1–Fe2", "distance_Å": 7.18, "neighbours": 2, "spins": "opposed", "J_meV": -4.1}, {"pair": "Fe1–Fe2", "distance_Å": 7.24, "neighbours": 2, "spins": "opposed", "J_meV": -3.2}, {"pair": "Fe2–Fe2", "distance_Å": 5.27, "neighbours": 1, "spins": "parallel", "J_meV": 5.9}, {"pair": "Fe2–Fe2", "distance_Å": 6.3, "neighbours": 1, "spins": "opposed", "J_meV": -7.1}, {"pair": "Fe2–Fe2", "distance_Å": 6.38, "neighbours": 1, "spins": "opposed", "J_meV": -5.2}, {"pair": "Fe2–Fe2", "distance_Å": 7.35, "neighbours": 2, "spins": "half opposed", "J_meV": -2.9}]}, "structure": {"cell": {"a": 8.833, "b": 8.793, "c": 12.663, "beta": 112.69}, "sites": [["Ba", "4e", 0.0605, 0.1222, 0.3341], ["Ba", "4e", 0.4695, 0.1543, 0.1537], ["Fe", "2a", 0, 0, 0], ["Fe", "4e", 0.223, 0.7117, 0.5262], ["Se", "4e", 0.0641, 0.222, 0.5889], ["Se", "4e", 0.2174, 0.6065, 0.6993], ["Se", "4e", 0.2255, 0.0109, 0.9081], ["Se", "4e", 0.3243, 0.5219, 0.089], ["Se", "4e", 0.4758, 0.2204, 0.4078]], "relaxed_in": "r²SCAN+rVV10", "starting_structure": "a calculated one from the Materials Project"}, "ground_state": {"method": "r²SCAN+rVV10", "program": "dft", "energy_above_hull_meV_per_atom": 0, "magnetic_order": "antiferromagnetic"}, "notes_on_the_results": {"notes": ["In this calculation it is an insulator. The moments on Se1 (0.28 μB), Se2 (0.35 μB), Se3 (0.27 μB), Se4 (0.12 μB) and Se5 (0.12 μB) count as induced, and not as spins. Induced moments are by Hirshfeld's partitioning.", "All of one atom's couplings add up to: Fe1 +121, Fe2 +78.0 meV. In such a sum each counts as positive where it favours this order. The model fades them out between 7 and 14 Å, and each sum is of the faded ones, though the chief couplings are given whole. In the model, parallel spins lie 26 meV per spin above this order, with the structure held.", "This order isn't quite stable in the model, but cooling it in UppASD finds nothing that is lower by a thousandth of its energy.", "In one direction its order has next to no stiffness, since its layers or chains are hardly coupled or since couplings cancel, and a lone layer or chain of such spins never quite orders. So the Monte Carlo's figure is only an estimate: the temperature at which the order spreads across the finite sample that was simulated, or across one of its layers. Whether and where the real crystal orders would depend on its anisotropy and on quantum fluctuations, which are left out.", "The magnons are from linear spin-wave theory without anisotropy, and a softer mode lies below the long waves, so no speed is given for them.", "The response is on a k-mesh of 27 points, with a smearing of 0.05 eV.", "For Cr, Mn, Fe and Ni, r²SCAN's couplings are usually too strong (judging by Alaei et al., arXiv:2504.15764). Classical spins order too low, which partly hides that in the temperature."]}, "run_times": {"this_property": ["r²SCAN single point (68 atoms, 12 k-points, spin-polarised, light settings): 45 s on 16 vCPUs (AMD EPYC).", "r²SCAN single point with exchange couplings (68 atoms, 3×3×3 k-mesh, spin-polarised): 26 min on 60 vCPUs (Intel Xeon).", "UppASD, classical Heisenberg Monte Carlo temperature scan with the model's ground state and spin waves (12 spins and 456 couplings per cell, supercells of some thousands of spins): 4.5 min on 2 vCPUs (AMD EPYC).", "UppASD, classical Heisenberg Monte Carlo temperature scan with the model's ground state and spin waves, repeated with runs 16 times as long (12 spins and 456 couplings per cell, supercells of some thousands of spins): 17 min on 4 vCPUs (AMD EPYC).", "Together these used 28 vCPU-hours."]}}